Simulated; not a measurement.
{"formula": "CaInBi", "space_group": "Cmcm", "property": "optical response and colour of a metal", "method": {"name": "r²SCAN+rVV10", "program": "dft", "known_error": "In our tests on 21 metals, its reflectance near 633 nm missed the measured one by 4 percentage points in the median, but by 19 to 28 in copper, TiN and AuAl₂, and in an earlier test by 38 in VN."}, "notes": ["The spectrum is that of independent particles, without local fields or spin–orbit coupling. The free electrons' damping isn't calculated, but taken as 0.1 eV. The transitions between bands are smeared by 0.1 eV, and their lifetimes, which would smooth peaks and dips, are left out.", "A reflectance is a flat surface's at normal incidence, and the colour is that of its mirror reflection in daylight. They and ε are means over polarisations. The film is free-standing and has that mean ε, and the sunlight is AM1.5G. The sphere is far smaller than the wavelength, and a value for a range is a mean over photon energy."], "caution": "Some of these results are doubtful; see the notes after them.", "structure": {"cell": {"a": 4.358, "b": 17.649, "c": 5.011}, "sites": [["Ca", "4c", 0, 0.1645, 0.25], ["In", "4c", 0, 0.9637, 0.25], ["Bi", "4c", 0, 0.3477, 0.25]], "relaxed_in": "r²SCAN+rVV10", "starting_structure": "a guess, made by putting other elements into another crystal's structure, and relaxing or resizing it with learned potentials"}, "values": {"unscreened_plasma_energy_of_free_electrons_eV": null, "polarisation_of_plasmon_and_onset": "none, as they are those of the mean ε", "lowest_plasmon_eV": null, "interband_onset_eV": null, "reflectance_percent": {"450 nm": 56, "550 nm": 51, "633 nm": 45, "650 nm": 45}, "permittivity_at_633_nm": {"ε1": 22, "ε2": 12}, "interband_ε2": {"0.5 eV": 3.7, "0.75 eV": 3.7, "1 eV": 4.5, "1.25 eV": 6.9, "1.5 eV": 6.6, "2 eV": 13, "3 eV": 20, "5 eV": 6.1}, "colour_CIELAB": {"L*": 76, "a*": -3, "b*": -5, "C*": 6}, "sunlight_absorbed_by_an_opaque_piece_percent": 55, "daylight_through_a_10_nm_film_percent": 18, "width_of_hyperbolic_range_eV": 0.0, "absorption_of_a_small_sphere_in_water_um2_per_um3": {"400 to 700 nm": 8.0, "700 to 1350 nm": 2.0}, "mean_interband_ε2_from_800_to_2500_nm": 5.1}, "ground_state": {"method": "r²SCAN+rVV10", "program": "dft", "energy_above_hull_meV_per_atom": 0, "magnetic_order": "none"}, "notes_on_the_results": {"notes": ["In this method it is a semimetal, whose few free carriers depend on how the Fermi level is smeared. Their plasma energy comes out about 1.2 eV (0.8 along a, 0.9 along b and 1.6 along c), which is too rough to count as a value, and the plasmon gets none either.", "Up to 8 eV, the mean ε₂ of the transitions between bands has a local peak of 28 at 2.5 eV. It is already over 1 at 0.3 eV, the lowest energy that is looked at, so no onset is given.", "At 633 nm, depending on the polarisation, it reflects 48% along a, 47% along b and 41% along c, a contrast of 7 points.", "The absorption of a small sphere of it in water has no strong, clear peak between 0.5 and 5 eV, but rises to 92 μm² per μm³ by 5 eV. The sphere's plasmon needs ε₁ near −3.5 and a small ε₂.", "From 3.31 eV to 3.68 eV, ε₁ is negative for one polarisation and positive for another, and that is the widest of several such stretches. But to count as hyperbolic it has to be larger in size than ε₂ in both, and no such range is 0.05 eV wide. Within that stretch it comes nearest at 3.44 eV, where ε is −4.1 + 12i along a, 0.45 + 16i along b and 0.49 + 12i along c.", "The remaining notes are on the crystal's structure and ground state.", "Spin–orbit coupling takes the ground state's density of states at the Fermi level from 0.06 to 0.08 per eV per atom."]}, "run_times": {"this_property": ["r²SCAN+rVV10 single point with independent-particle optics (6 atoms, 336 k-points, 168-point k-mesh for the optics, 101 bands, k·p interpolation between the k-points): 55 s on 4 vCPUs (AMD EPYC)."]}}